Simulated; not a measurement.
{"formula": "Sr5GeSi2", "space_group": "I4/mcm", "property": "plasma frequency and Fermi velocity", "method": {"name": "r²SCAN", "program": "The DFT code and BoltzTraP2 26.3.1", "known_error": "In our tests on 28 metals, its plasma frequencies missed the measured ones by 13% in the median and were mostly too high, most of all in the magnets Fe and FeSn, at 1.7 and 2.6 times the measured."}, "notes": ["BoltzTraP2 interpolated the bands from 105 irreducible k-points. The sums over the Fermi surface are at 300 K, without spin–orbit coupling. The plasma frequency is Drude's, unscreened. All electrons are taken to have one mean free path λ, which isn't calculated. Correlations that make electrons heavier are left out."], "caution": "Some of these results are doubtful; see the notes after them.", "values": {"plasma_frequency_eV": 1.34, "rms_fermi_velocity_1e5_m_per_s": 2.74, "resistivity_times_mean_free_path_1e-16_ohm_m2": 79.2, "lowest_plasma_frequency_eV": 0.59, "highest_plasma_frequency_eV": 1.59, "resistivity_times_mean_free_path_along_best_axis_1e-16_ohm_m2": 55.9, "resistivity_times_mean_free_path_along_worst_axis_1e-16_ohm_m2": 483}, "structure": {"cell": {"a": 8.103, "c": 15.833}, "sites": [["Sr", "4c", 0, 0, 0], ["Sr", "16l", 0.1809, 0.6809, 0.1394], ["Ge", "4a", 0, 0, 0.25], ["Si", "8h", 0.3925, 0.8925, 0]], "relaxed_in": "r²SCAN", "starting_structure": "a calculated one from the Alexandria database"}, "ground_state": {"method": "r²SCAN", "program": "dft", "energy_above_hull_meV_per_atom": 1, "magnetic_order": "none"}, "notes_on_the_results": {"notes": ["The plasma frequency is 1.59 eV in the ab plane and 0.59 along c, with a root mean square of 1.34. On their own k-mesh, these sums have 0.30 states per eV and atom at the Fermi level.", "The resistivity times λ is 55.9 × 10⁻¹⁶ Ω m² in the ab plane and 483 along c, with a harmonic mean of 79.2.", "In this method it has few carriers, whose number rests on a slight overlap of the bands, so these figures are only rough."]}, "run_times": {"this_property": ["r²SCAN single point with band energies, 5 runs (16 atoms, 5×5×5 k-mesh): from 11 s (bands at 20 k-points) to 50 s (bands at 320 k-points) on 16 vCPUs (AMD EPYC), summing to 2.2 min.", "BoltzTraP2, band interpolation and Boltzmann transport, 3 runs (16 atoms, 6 bands): from 2 s (20 irreducible k-points) to 2 s (105 irreducible k-points) on 4 vCPUs (AMD EPYC), summing to 6 s.", "Together these used 35 vCPU-minutes."]}}